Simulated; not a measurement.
{"formula": "Au4InSnSb2", "space_group": "I4/mmm", "property": "Mössbauer parameters", "of": {"nucleus": "121Sb"}, "method": {"name": "r²SCAN", "program": "dft", "known_error": "In our tests its isomer shifts missed 16 measured ones by 0.5 mm/s on average, and its quadrupole couplings missed 83 measured ones of various elements, three of them Sb's, by 10% in the median."}, "notes": ["The parameters are for atoms at rest. Velocities are for the γ ray of 37.13 keV. The coupling is eQVzz, for the ground level's tabulated quadrupole moment Q of −543 mb (Stone, IAEA, INDC(NDS)-0833, 2021).", "The isomer shift is against InSb, from the density at the nucleus by a straight line that is fitted to the measured shifts of 16 sites. In our tests that line put InSb itself at +0.47 mm/s, and not at zero. How well it ranks similar crystals hasn't been tested.", "Spin–orbit coupling is left out, which can move the gradients at and beside Au, In, Sn and Sb. In our tests it moved some heavy elements' by next to nothing, and Bi's in Bi₂Se₃ by over half."], "values": {"sites": {"Sb": {"isomer_shift_mm_per_s": -1.74, "quadrupole_coupling_mm_per_s": -1.79, "Vzz_1e21_V_per_m2": 4.08, "asymmetry": 0, "Vzz_axis": "along c (towards a neighbouring Au)"}}}, "structure": {"cell": {"a": 5.676, "c": 11.46}, "sites": [["Au", "4c", 0, 0.5, 0], ["Au", "4e", 0, 0, 0.2492], ["In", "2a", 0, 0, 0], ["Sn", "2b", 0, 0, 0.5], ["Sb", "4d", 0, 0.5, 0.25]], "relaxed_in": "r²SCAN", "starting_structure": "a calculated one from the Alexandria database"}, "ground_state": {"method": "r²SCAN", "program": "dft", "energy_above_hull_meV_per_atom": 39, "magnetic_order": "none"}, "notes_on_the_results": {"notes": ["By Löwdin's projections, Sb's valence shell holds 1.84 s and 3.39 p electrons, of which the p orbital along the axis of Vzz holds 1.11 electrons, and the two across it 1.14 each on average. These counts move charge from anions to cations, so they compare only between sites with like neighbours, and to about 0.03 electron. In our tests an imbalance of under 0.2 electron followed the gradient poorly. In a few test crystals an s electron was worth about −19 mm/s of shift, and a p electron +1.", "The remaining notes are on the crystal's structure and ground state.", "The crystal's relaxation began in space group Fmmm with 8 atoms in the primitive cell, and ended within 0.03 Å of the higher symmetry of space group I4/mmm."]}, "run_times": {"this_property": ["r²SCAN single point with electric field gradients, 2 runs (8 atoms): 11 s (1,024 k-points) and 18 s (2,000 k-points) on 16 vCPUs (AMD EPYC).", "r²SCAN single point (8 atoms, 432 k-points): 32 s on 4 vCPUs (AMD EPYC).", "Together these used 9.9 vCPU-minutes."]}}